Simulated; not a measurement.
{"formula": "Sc3B4", "space_group": "Immm", "property": "magnetic ground state among collinear orders", "method": {"name": "r²SCAN", "program": "dft", "known_error": "On metals with no moment on V to Ni or in an f shell in our tests, it told rightly whether a magnet has a net moment or is an antiferromagnet in 4 of 7, gave moments to 7 of 18 that have no magnetic order, and made weak magnets' moments several times too large. Its competing phases and elements may have used one too. Put on one zero, their energies agreed within 0.13 meV per atom in nine of ten, but about one magnetic run in fifty ended in another state."}, "notes": ["The moments are spins alone, and a site's is that within a sphere whose radius is about 0.4 of its atom's shortest bond.", "A label such as Sc2 counts that element's sites, in the structure's order.", "The polarisation is averaged over about 0.1 eV.", "r²SCAN can give a metal moments that are too large, or that the real one lacks, and can choose the wrong order."], "caution": "Some of these results are doubtful; see the notes after them.", "values": {"magnetic_order": "ferromagnetic", "kind_of_order_is_decided_in_this_method": true, "net_moment_μB_per_formula_unit": 0.86, "magnetisation_T": 0.12, "site_moments_μB": {"Sc2": 0.2, "B2": -0.04}, "spin_polarisation_at_fermi_level_percent": 42, "list_of_orders": [{"order": "parallel spins", "energy_meV_per_magnetic_atom": 0}, {"order": "spins opposed in all of the Sc2–Sc2 pairs at 5.35 Å", "energy_meV_per_magnetic_atom": 11.5}, {"order": "no moments", "energy_meV_per_magnetic_atom": 28}]}, "structure": {"cell": {"a": 3.168, "b": 3.538, "c": 14.931}, "sites": [["Sc", "2a", 0, 0, 0], ["Sc", "4j", 0.5, 0, 0.1793], ["B", "4i", 0, 0, 0.4391], ["B", "4j", 0.5, 0, 0.3792]], "relaxed_in": "r²SCAN", "starting_structure": "a calculated one from the Alexandria database"}, "ground_state": {"method": "r²SCAN", "program": "dft", "energy_above_hull_meV_per_atom": 67}, "notes_on_the_results": {"notes": ["By their coarse meshes of k-points, the list's energies can be several meV off.", "This is the lowest state found from 12 collinear starts. The list's distances and energies, per magnetic atom, are from rougher runs with fewer k-points, on the structure relaxed from parallel spins. With the full k-points, and relaxed only where that promised a gain, the best other state lies 12.9 meV per magnetic atom higher. The atoms that count as magnetic here are 2/3 of the Sc."]}}